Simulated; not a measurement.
{"formula": "Si2ON2", "space_group": "Cmc2_1", "property": "relaxed structure and ground state", "method": {"name": "PBE+D3", "program": "dft", "in_general": "The crystal is relaxed with density functional theory in a plane-wave PAW code, using PBE+D3, with spin. That is PBE, a GGA functional, with the D3(BJ) correction for dispersion forces. DFT starts from a learned potential's guess (PET-MAD or PET-OMat) where that lies near the starting structure, and from the starting structure too where the guess goes far. A few collinear magnetic orders are tried wherever a moment survives, and the relaxation keeps the starting symmetry unless such an order lowers it. All this is at 0 K, for perfectly ordered crystals, without zero-point energy, spin–orbit coupling or a Hubbard U."}, "structure": {"cell": {"a": 8.909, "b": 5.494, "c": 4.861}, "sites": [["Si", "8b", 0.1757, 0.1529, 0], ["O", "4a", 0, 0.2222, 0.0574], ["N", "8b", 0.2149, 0.125, 0.6535]], "relaxed_in": "PBE+D3", "starting_structure": "a measured one from the Crystallography Open Database", "before_relaxation": {"space_group": "Cmc2_1", "cell": {"a": 8.872, "b": 5.492, "c": 4.849}, "sites": [["Si", "8b", 0.1768, 0.1511, 0], ["O", "4a", 0, 0.2127, 0.0515], ["N", "8b", 0.219, 0.1229, 0.6548]]}}, "values": {"volume_Å3_per_atom": 11.9, "density_g_per_cm3": 2.8, "formation_energy_eV_per_atom": -1.673, "band_gap_eV": 5.1, "least_direct_gap_eV": 5.1, "magnetic_order": "none"}, "measured": ["Measured at an unlisted temperature: a = 8.872 Å, b = 5.492 Å and c = 4.849 Å (Sjöberg et al., Acta Crystallographica C, 1991; COD 2000185). The relaxed volume is 0.7% larger. In the measured cell, the relaxed fractional coordinates put every atom within 0.06 Å of its measured place."], "notes_on_the_results": {"notes": ["Relaxed Si₂ON₂: space group Cmc2_1, 10 atoms in the primitive cell, 11.90 Å³ per atom, 2.80 g/cm³", "Neighbours: Si has 1 O at 1.64 Å and 3 N at 1.73 Å [SiON₃ tetrahedron]. O has 2 Si at 1.64 Å (146° apart). N has 3 Si at 1.73 Å. The shortest Si–Si distance is 2.95 Å.", "Formation energy: −1.673 eV per atom, from Si (space group Fd-3m), O₂ molecules and N₂ molecules.", "Magnetism: no moments survive from a start with parallel spins.", "Band gap (PBE+D3): 5.10 eV, direct, at Γ."]}, "run_times": {"this_calculation": ["PBE+D3 single point, 2 runs (10 atoms): 6 s (72 k-points, spin-polarised) and 6 s (300 k-points) on 4 vCPUs (AMD EPYC).", "PBE+D3 relaxation (10 atoms, 72 k-points, 7 steps): 9 s on 4 vCPUs (AMD EPYC).", "PBE+D3 single point with band energies, 2 runs (10 atoms, 72 k-points): 6 s (bands at 4 k-points) and 8 s (bands at 100 k-points) on 4 vCPUs (AMD EPYC).", "s-dftd3, D3 dispersion energies at several volumes (10 atoms): 1 s on 4 vCPUs (AMD EPYC).", "Together these used 2.4 vCPU-minutes."]}}